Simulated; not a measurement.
{"formula": "KCu4As2", "space_group": "R-3m", "property": "surface energy and work function", "of": {"face": "(0 1 -1 2)", "termination": "half a plane of K, with Cu at 0.36 Å beneath it as cut"}, "method": {"name": "r²SCAN on a slab", "program": "dft", "known_error": "In our r²SCAN tests, work functions were 0.2 eV too low on average and up to 0.7 (37 faces of 16 crystals), and five elements' mean surface energies within 21% of measurement; compounds' are untested."}, "notes": ["The surface stress is rough: in our test on one face of a metal, it went from 0.8 to 1.9 N/m with the mesh and the thickness.", "The cut leaves half of one plane on each side, and a face that ends in a whole plane can have very different values.", "The cut breaks 16.4 Cu–Cu (2.50 to 2.76 Å), 10.9 Cu–As (2.42 to 2.73 Å) and 8.2 K–As (3.36 Å) bonds per nm², for the two new faces together.", "The slab is bare and stoichiometric. A learned potential (PET-OMat) chose its cut and starting positions, from which r²SCAN relaxed it, with its middle held. A reconstruction may have been missed, and no other thickness was tried."], "caution": "Some of these results are doubtful; see the notes after them.", "structure": {"cell": {"a": 4.086, "c": 25.89}, "sites": [["K", "3a", 0, 0, 0], ["Cu", "6c", 0, 0, 0.1455], ["Cu", "6c", 0, 0, 0.4467], ["As", "6c", 0, 0, 0.2409]], "relaxed_in": "r²SCAN", "starting_structure": "a calculated one from the Materials Project", "slab": {"atoms": 56, "thickness_A": 13.7, "surface_cell": {"a": 8.17, "b": 8.95, "gamma": 90.0}}}, "values": {"surface_energy_J_per_m2": 0.77, "work_function_eV": 3.08, "tensile_surface_stress_averaged_over_directions_N_per_m": 0.4, "outer_atoms_move_out_from_slab_middle_A": {"K": 0.18}}, "ground_state": {"method": "r²SCAN", "program": "dft", "energy_above_hull_meV_per_atom": 0, "magnetic_order": "none"}, "notes_on_the_results": {"notes": ["Those differ slightly, which adds to the error of any difference between the runs, and can by itself fail a check.", "Another cut of this face gives 0.83 J/m², as the mean of its two sides."]}, "run_times": {"this_property": ["The learned potential PET-OMat, first guess at the structure, which DFT may not use (7 atoms): 8 s on 4 vCPUs (Intel Xeon).", "The learned potential PET-OMat, screening and relaxations of candidate slabs, 3 runs (at most 112 atoms): from 57 s (1 face) to 5.5 min (14 faces) on 16 vCPUs, summing to 7.6 min.", "r²SCAN relaxation in a fixed cell, 6 runs (cell with vacuum): from 65 s (28 atoms, 54 k-points, 4 steps) to 5.0 min (56 atoms, 25 k-points, 5 steps) on 16 vCPUs, summing to 14 min.", "r²SCAN single point (28 atoms, 112 k-points, cell with vacuum): 3.0 min on 16 vCPUs (Intel Xeon).", "r²SCAN single point, 8 runs: from 77 s (14 atoms, 931 k-points) to 3.4 min (56 atoms, 49 k-points, cell with vacuum) on 16 vCPUs (Intel Xeon), summing to 17 min.", "r²SCAN single point, 2 runs (7 atoms, 1,862 k-points): 1.9 to 2.5 min each on 4 vCPUs (Intel Xeon).", "Together these used 12 vCPU-hours.", "These runs were for 6 cuts of its faces together."]}}